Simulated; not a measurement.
{"formula": "Ca2Au4Al3Ge", "space_group": "P-4m2", "property": "orbital make-up of the electronic states", "method": {"name": "r²SCAN, with Löwdin's projections of the states", "program": "our DFT code", "known_error": "In our tests on 61 crystals, our DFT code and VASP agreed within 0.05 eV on a centre and 1 point on a share nine times in ten, but another choice of orbitals often changes a share by 10 to 60% of itself, and typically moves a centre by 0.1 eV, or by 0.3 for an early metal's d and 0.7 for a metal's p."}, "notes": ["Our DFT code projects the states on free atoms' orbitals, made orthogonal by Löwdin's method, and our own script averages over energy, so counts and shares are approximate.", "A shell's centre is the mean energy of the middle 80% of its filled states, over all its element's atoms, and its marks are the means around their 10% and 90% points. Its count includes its share of the bonds, so a formally empty shell has one too.", "Energies are from the Fermi level, and states are counted down to −12 eV, or −17 for Al 3p, Ge 4s and Ge 4p. A shell may have gaps between its marks, so its centre is a mean and needn't be a level. Weight in a distant band can pull a mark far out, and the centre too.", "Densities of states are of both spins, and are converged to about 5%, except beside narrow peaks and in dips. Those at the Fermi level are averaged over about 0.1 eV, so beside a steep edge they take in its tail.", "The rest of the states lies in shells that aren't named, such as most elements' outer s, or in no orbital, as between the atoms. Most metals' empty p shells aren't projected on, so their neighbours' counts and shares take in part of that weight.", "The empty d shell of Ca is projected on for the shares, and not for the counts.", "The d shell of Ca is wide enough to take in part of the neighbours' states, so its weight at the Fermi level can be too high.", "These states are calculated without spin–orbit coupling, which would split Au 5d."], "structure": {"cell": {"a": 4.358, "c": 10.621}, "sites": [["Ca", "2g", 0, 0.5, 0.2499], ["Au", "1a", 0, 0, 0], ["Au", "1b", 0.5, 0.5, 0], ["Au", "2g", 0, 0.5, 0.6379], ["Al", "1c", 0.5, 0.5, 0.5], ["Al", "2g", 0, 0.5, 0.8731], ["Ge", "1d", 0, 0, 0.5]], "relaxed_in": "r²SCAN", "starting_structure": "a calculated one from the Alexandria database"}, "values": {"filled_shells": {"Au 5d": {"electrons_per_atom": 9.6, "centre_eV": -5.54, "lower_mark_eV": -6.7, "upper_mark_eV": -4.1}, "Al 3p": {"electrons_per_atom": 2.6, "centre_eV": -3.3, "lower_mark_eV": -7.3, "upper_mark_eV": -0.4}, "Ge 4s": {"electrons_per_atom": 1.6, "centre_eV": -8.8, "lower_mark_eV": -10.9, "upper_mark_eV": -2.8}, "Ge 4p": {"electrons_per_atom": 3.2, "centre_eV": -3.59, "lower_mark_eV": -7.2, "upper_mark_eV": -0.8}}, "states_at_the_fermi_level_per_eV_per_atom": 0.36, "mean_states_per_eV_per_atom_in_ranges_from_the_fermi_level": {"−1.5 to 0 eV": 0.38, "−0.3 to 0 eV": 0.34, "0 to 0.3 eV": 0.41, "0 to 1.5 eV": 0.36}, "shares_at_the_fermi_level_percent": {"Al 3p": 40, "Ca 3d": 21, "Au 5d": 10, "Ge 4p": 7, "Ge 4s": 2, "the rest": 19}, "states_at_the_fermi_level_per_eV_per_atom_of_its_element": {"Ca 3d": 0.37, "Au 5d": 0.092, "Al 3p": 0.48, "Ge 4s": 0.06, "Ge 4p": 0.27}}, "ground_state": {"method": "r²SCAN", "program": "our DFT code", "energy_above_hull_meV_per_atom": 61, "magnetic_order": "none"}, "notes_on_the_results": {"notes": ["Within 1.5 eV of the Fermi level the density of states, per eV and atom and averaged over about 0.1 eV, is highest (0.44) at −0.60 eV. Within 1.5 eV of the Fermi level it is lowest (0.29) at +1.40 eV."]}, "run_times": {"this_property": ["Our DFT code, r²SCAN single point with density of states, 2 runs (10 atoms, 256 k-points, 1,575-point k-mesh for the density of states): 25 to 26 s each on 16 vCPUs (AMD EPYC).", "Of these, the runs added for the analysis of the shells (methods run: r²SCAN) used 6.9 vCPU-minutes.", "Of these, the runs added for the analysis of the Fermi level (methods run: r²SCAN) used 6.7 vCPU-minutes.", "A calculation may also rest on runs that weren't added for it."]}}